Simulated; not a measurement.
{"material": "TiB on α-Ga₂O₃(11-20)", "family": "contacts to zinc oxide and gallium oxide", "design": {"semiconductor": "alpha-Ga2O3", "face": "(11-20)", "contact": "TiB"}, "name": "TiB on α-Ga₂O₃(11-20)", "semiconductor": "alpha-Ga2O3", "semiconductor_face": "(11-20)", "contact": "TiB", "contact_structure": "relaxed from COD 9008946", "contact_space_group": "Pnma", "spin": "none, so any magnetic order is left out", "terminating_element": null, "segregated_element": null, "method": "Periodic cells of alternating semiconductor and contact, each with two interfaces and its own orientation of the contact, which takes the strain. The learned potential PET-MAD chose each cell's endings and arrangement. Our DFT code then relaxed all but the semiconductor's middle in r²SCAN (PAW, 480 eV). A barrier joins r²SCAN's Fermi level to the bulk's HSE06 band edges through the electrostatic potential in that middle, with spin–orbit coupling in the valence edge. It and the interface energy are means of the cell's two interfaces. The interface energy is against the bulk semiconductor and the strained contact, whose strain energy is the learned potential's, at the chemical potentials given, which are in the middle of any range that is left free, and against the pure element for any added atoms. That with no reservoir has each cell at the potentials that favour it least, of those that the two crystals allow. A relaxation has settled once its forces are under 0.12 eV/Å and the next step promises under 0.03 eV, or once they are under 0.35 eV/Å and two steps have gained under 0.03 eV.", "check_against_measurements": {"summary": "This method failed its comparison with measurements on such contacts. Against published electron barriers of 28 contacts on ZnO and β-Ga₂O₃, it was 0.57 eV off (root mean square), and 0.28 eV too low on average. The difference between two contacts was 0.75 eV off, which is worse than the 0.25 eV of predicting none, as it makes barriers vary with the metal far more than measured ones do. Compounds and interface energies are unchecked. That comparison came before the search was made to favour stoichiometric faces, and a rerun of most of its cases was still worse than predicting none. The calculated gaps of ZnO and β-Ga₂O₃ are only 2.50 and 4.19 eV, against a measured 3.35 (as quoted in Allen's thesis, University of Canterbury, 2008) and 4.88 (as quoted by Mock et al., Physical Review B 96, 245205, 2017), so hole barriers are probably too low. So these values are this method's, and aren't known to be a real contact's.", "properties": {}}, "notes": ["every interface is clean and at 0 K; the search lets the outer 3 to 4 Å of each crystal mix, which for a reactive metal can take up most or all of the contact, as that may be only 11 Å thick", "the search is short and can miss the lowest arrangement, and the barriers have no image lowering or band bending", "the k-mesh is shifted to leave out the zone's centre, so states at a band's very edge aren't sampled; a negative barrier means that the Fermi level lies in the band, and its size is rough", "VASP supplied the band edges' small steps from the k-mesh to the true extrema, and the spin–orbit shift", "in choosing the cells, any more or less O than a stoichiometric face has was priced at whichever end of the semiconductor's range of chemical potentials favours it least"], "caution": "Some of these results are doubtful; see the notes after them.", "electron_barrier_eV": -0.18, "hole_barrier_eV": 4.81, "hse06_band_gap_eV": 4.62, "interface_energy_J_per_m2": -2.72, "interface_energy_with_no_reservoir_J_per_m2": 0.55, "values_are": "means over the cells", "cells_without_a_result": 0, "barrier_standard_error_eV": 0.27, "barrier_standard_error_is": "from the 0.27 eV by which such a contact's cells usually scatter", "chemical_potentials_against_the_elements_eV": {"Ga": -2.59, "O": -1.72, "Ti": -0.9, "B": -0.9}, "cells": [{"contact_face": "(100)", "contact_strains_percent": [-1.7, -5.6], "area_angstrom2": 38.7, "formula": "B30Ga32O54Ti36", "electron_barrier_eV": -0.18, "hole_barrier_eV": 4.81, "interface_energy_J_per_m2": -2.72, "k_mesh": [6, 4, 1], "largest_force_eV_per_angstrom": 0.06, "relaxation_settled": true, "thickest_mixed_layer_angstrom": 0.0, "contact_atoms": 66, "contact_atoms_over_3.6_angstrom_from_the_semiconductors": 42, "structure_from_the_learned_potential": {"lattice_angstrom": [[5.325, 0.0, 0.0], [0.659, 7.264, 0.0], [-0.537, 3.073, 38.826]], "species": ["Ti", "Ti", "Ti", "B", "B", "B", "B", "B", "B", "Ti", "Ti", "Ti", "Ti", "Ti", "Ti", "O", "O", "O", "O", "O", "O", "Ga", "Ga", "Ga", "Ga", "O", "O", "O", "O", "O", "O", "Ga", "Ga", "Ga", "Ga", "O", "O", "O", "O", "O", "O", "Ga", "Ga", "Ga", "Ga", "O", "O", "O", "O", "O", "O", "Ga", "Ga", "Ga", "Ga", "O", "O", "O", "O", "O", "O", "Ga", "Ga", "Ga", "Ga", "O", "O", "O", "O", "O", "O", "Ga", "Ga", "Ga", "Ga", "O", "O", "O", "O", "O", "O", "Ga", "Ga", "Ga", "Ga", "O", "O", "O", "O", "O", "O", "Ga", "Ga", "Ga", "Ga", "O", "O", "O", "O", "O", "O", "Ti", "Ti", "Ti", "Ti", "Ti", "Ti", "B", "B", "B", "B", "B", "B", "Ti", "Ti", "Ti", "Ti", "Ti", "Ti", "B", "B", "B", "B", "B", "B", "Ti", "Ti", "Ti", "Ti", "Ti", "Ti", "B", "B", "B", "B", "B", "B", "Ti", "Ti", "Ti", "Ti", "Ti", "Ti", "B", "B", "B", "B", "B", "B", "Ti", "Ti", "Ti"], "cartesian_positions_angstrom": [[4.828, 4.808, -14.304], [1.056, 2.386, -14.3], [3.268, 7.232, -14.299], [1.31, 5.972, -13.4], [4.421, 1.129, -13.383], [2.873, 3.551, -13.381], [5.097, 6.695, -12.966], [1.332, 4.271, -12.964], [2.884, 1.852, -12.955], [3.17, 5.455, -12.184], [0.944, 0.62, -12.165], [4.742, 3.026, -12.162], [5.822, 5.45, -11.254], [3.555, 0.571, -11.219], [2.088, 3.05, -11.211], [0.233, 1.858, -10.711], [2.331, 6.605, -10.684], [4.015, 4.306, -10.682], [2.849, 1.813, -9.657], [5.123, 6.647, -9.602], [1.216, 4.277, -9.594], [1.737, 6.24, -8.822], [4.599, 4.652, -8.818], [1.365, 2.538, -8.647], [4.299, 1.082, -8.623], [0.864, 0.728, -8.023], [4.806, 2.9, -8.023], [3.17, 5.451, -7.873], [5.824, 5.449, -7.332], [2.153, 2.938, -6.996], [3.509, 0.693, -6.982], [1.941, 4.706, -6.251], [4.375, 6.185, -6.251], [1.644, 1.035, -6.201], [4.013, 2.6, -6.201], [3.879, 4.37, -5.531], [2.436, 6.525, -5.532], [5.491, 1.817, -5.299], [2.828, 1.817, -4.746], [1.195, 4.338, -4.538], [5.119, 6.556, -4.537], [1.357, 2.582, -3.738], [4.298, 1.05, -3.738], [4.627, 4.682, -3.738], [1.687, 6.214, -3.738], [0.873, 0.713, -2.982], [4.781, 2.919, -2.982], [3.157, 5.448, -2.76], [5.819, 5.448, -2.225], [3.536, 0.713, -2.003], [2.119, 2.919, -2.003], [4.349, 6.214, -1.246], [1.965, 4.682, -1.246], [1.635, 1.05, -1.246], [4.019, 2.582, -1.246], [3.865, 4.345, -0.489], [2.449, 6.551, -0.489], [5.49, 1.816, -0.267], [2.827, 1.816, 0.267], [1.203, 4.345, 0.489], [5.111, 6.551, 0.489], [1.357, 2.582, 1.246], [4.298, 1.05, 1.246], [4.627, 4.682, 1.246], [1.687, 6.214, 1.246], [0.873, 0.713, 2.003], [4.781, 2.919, 2.003], [3.157, 5.448, 2.225], [0.494, 5.448, 2.76], [3.536, 0.713, 2.982], [2.119, 2.919, 2.982], [4.349, 6.214, 3.738], [1.965, 4.682, 3.738], [1.635, 1.05, 3.738], [4.019, 2.582, 3.738], [3.857, 4.339, 4.537], [2.456, 6.557, 4.538], [5.49, 1.814, 4.746], [2.826, 1.815, 5.299], [1.216, 4.37, 5.531], [5.098, 6.526, 5.532], [1.349, 2.597, 6.201], [4.304, 1.034, 6.202], [4.602, 4.71, 6.249], [1.711, 6.19, 6.252], [4.809, 2.938, 6.982], [0.84, 0.695, 6.995], [3.154, 5.445, 7.331], [5.811, 5.445, 7.87], [3.511, 0.732, 8.021], [2.13, 2.905, 8.021], [4.019, 2.549, 8.625], [1.628, 1.093, 8.646], [4.378, 6.242, 8.816], [1.916, 4.656, 8.822], [2.441, 6.617, 9.593], [3.861, 4.248, 9.603], [5.472, 1.819, 9.657], [4.964, 6.588, 10.681], [1.326, 4.29, 10.682], [2.762, 1.774, 10.711], [0.91, 0.584, 11.214], [4.768, 3.062, 11.221], [3.161, 5.447, 11.257], [3.581, 0.607, 12.163], [2.055, 3.013, 12.166], [5.814, 5.443, 12.184], [5.44, 1.782, 12.957], [2.327, 6.627, 12.965], [3.887, 4.204, 12.968], [3.904, 2.506, 13.383], [0.126, 0.083, 13.382], [2.348, 4.926, 13.4], [0.389, 3.665, 14.298], [1.942, 1.247, 14.299], [4.154, 6.09, 14.304], [1.487, 6.087, 15.195], [3.047, 3.665, 15.198], [4.6, 1.244, 15.195], [5.006, 4.923, 16.121], [1.236, 2.502, 16.12], [2.79, 0.081, 16.12], [4.994, 6.627, 16.488], [1.225, 4.206, 16.488], [2.78, 1.784, 16.488], [3.181, 5.461, 17.412], [4.736, 3.04, 17.411], [0.966, 0.619, 17.411], [0.519, 5.462, 18.305], [2.075, 3.041, 18.304], [3.63, 0.62, 18.304], [3.886, 4.204, 19.228], [5.441, 1.782, 19.228], [2.331, 6.625, 19.228], [0.13, 0.081, 19.599], [2.345, 4.924, 19.599], [3.9, 2.502, 19.599], [4.156, 6.087, 20.52], [0.386, 3.666, 20.52], [1.941, 1.244, 20.52], [1.494, 6.088, 21.418], [3.049, 3.667, 21.418], [4.604, 1.245, 21.417], [5.006, 4.923, 22.338], [1.236, 2.501, 22.338], [2.792, 0.08, 22.338], [4.996, 6.625, 22.706], [1.226, 4.204, 22.706], [2.781, 1.784, 22.706], [3.185, 5.462, 23.633], [4.738, 3.041, 23.63], [0.972, 0.619, 23.633]]}, "structure_relaxed_in_r2scan": {"lattice_angstrom": [[5.325, 0.0, 0.0], [0.659, 7.264, 0.0], [-0.563, 3.064, 38.796]], "species": ["Ti", "Ti", "Ti", "B", "B", "B", "B", "B", "B", "Ti", "Ti", "Ti", "Ti", "Ti", "Ti", "O", "O", "O", "O", "O", "O", "Ga", "Ga", "Ga", "Ga", "O", "O", "O", "O", "O", "O", "Ga", "Ga", "Ga", "Ga", "O", "O", "O", "O", "O", "O", "Ga", "Ga", "Ga", "Ga", "O", "O", "O", "O", "O", "O", "Ga", "Ga", "Ga", "Ga", "O", "O", "O", "O", "O", "O", "Ga", "Ga", "Ga", "Ga", "O", "O", "O", "O", "O", "O", "Ga", "Ga", "Ga", "Ga", "O", "O", "O", "O", "O", "O", "Ga", "Ga", "Ga", "Ga", "O", "O", "O", "O", "O", "O", "Ga", "Ga", "Ga", "Ga", "O", "O", "O", "O", "O", "O", "Ti", "Ti", "Ti", "Ti", "Ti", "Ti", "B", "B", "B", "B", "B", "B", "Ti", "Ti", "Ti", "Ti", "Ti", "Ti", "B", "B", "B", "B", "B", "B", "Ti", "Ti", "Ti", "Ti", "Ti", "Ti", "B", "B", "B", "B", "B", "B", "Ti", "Ti", "Ti", "Ti", "Ti", "Ti", "B", "B", "B", "B", "B", "B", "Ti", "Ti", "Ti"], "cartesian_positions_angstrom": [[4.837, 4.809, -14.301], [1.066, 2.386, -14.296], [3.276, 7.235, -14.294], [1.316, 5.974, -13.391], [4.426, 1.128, -13.371], [2.883, 3.55, -13.376], [5.104, 6.696, -12.979], [1.339, 4.268, -12.981], [2.891, 1.853, -12.969], [3.173, 5.454, -12.156], [0.947, 0.628, -12.126], [4.746, 3.024, -12.129], [5.816, 5.436, -11.257], [3.527, 0.555, -11.214], [2.097, 3.044, -11.21], [0.24, 1.868, -10.656], [2.334, 6.612, -10.659], [4.006, 4.308, -10.658], [2.848, 1.816, -9.61], [5.125, 6.627, -9.534], [1.203, 4.3, -9.526], [1.73, 6.232, -8.839], [4.595, 4.662, -8.827], [1.357, 2.537, -8.663], [4.296, 1.083, -8.634], [0.861, 0.721, -7.997], [4.802, 2.908, -7.993], [3.16, 5.451, -7.832], [5.817, 5.449, -7.27], [2.132, 2.926, -6.971], [3.522, 0.704, -6.955], [1.937, 4.706, -6.261], [4.371, 6.186, -6.254], [1.639, 1.035, -6.215], [4.013, 2.602, -6.213], [3.868, 4.362, -5.495], [2.442, 6.534, -5.497], [5.489, 1.817, -5.264], [2.827, 1.817, -4.714], [1.2, 4.345, -4.509], [5.112, 6.55, -4.506], [1.357, 2.582, -3.738], [4.298, 1.05, -3.738], [4.627, 4.682, -3.738], [1.687, 6.214, -3.738], [0.873, 0.713, -2.982], [4.781, 2.919, -2.982], [3.157, 5.448, -2.76], [5.819, 5.448, -2.225], [3.536, 0.713, -2.003], [2.119, 2.919, -2.003], [4.349, 6.214, -1.246], [1.965, 4.682, -1.246], [1.635, 1.05, -1.246], [4.019, 2.582, -1.246], [3.865, 4.345, -0.489], [2.449, 6.551, -0.489], [5.49, 1.816, -0.267], [2.827, 1.816, 0.267], [1.203, 4.345, 0.489], [5.111, 6.551, 0.489], [1.357, 2.582, 1.246], [4.298, 1.05, 1.246], [4.627, 4.682, 1.246], [1.687, 6.214, 1.246], [0.873, 0.713, 2.003], [4.781, 2.919, 2.003], [3.157, 5.448, 2.225], [0.494, 5.448, 2.76], [3.536, 0.713, 2.982], [2.119, 2.919, 2.982], [4.349, 6.214, 3.738], [1.965, 4.682, 3.738], [1.635, 1.05, 3.738], [4.019, 2.582, 3.738], [3.865, 4.346, 4.507], [2.453, 6.551, 4.509], [5.491, 1.815, 4.715], [2.829, 1.816, 5.265], [1.212, 4.362, 5.498], [5.11, 6.534, 5.496], [1.355, 2.598, 6.217], [4.306, 1.032, 6.214], [4.608, 4.71, 6.255], [1.717, 6.189, 6.262], [4.798, 2.928, 6.958], [0.864, 0.706, 6.97], [3.164, 5.447, 7.272], [5.822, 5.447, 7.835], [3.521, 0.726, 7.996], [2.137, 2.912, 7.999], [4.027, 2.549, 8.639], [1.639, 1.095, 8.661], [4.389, 6.236, 8.831], [1.929, 4.665, 8.841], [2.458, 6.6, 9.529], [3.859, 4.273, 9.537], [5.479, 1.818, 9.614], [4.98, 6.59, 10.662], [1.328, 4.288, 10.664], [2.77, 1.772, 10.663], [0.909, 0.594, 11.216], [4.802, 3.081, 11.218], [3.172, 5.464, 11.262], [3.584, 0.613, 12.134], [2.059, 3.009, 12.132], [5.816, 5.447, 12.162], [5.44, 1.784, 12.975], [2.326, 6.633, 12.987], [3.886, 4.205, 12.985], [3.904, 2.509, 13.378], [0.123, 0.087, 13.382], [2.349, 4.927, 13.397], [0.39, 3.666, 14.301], [1.941, 1.252, 14.303], [4.154, 6.092, 14.308], [1.48, 6.084, 15.191], [3.039, 3.661, 15.194], [4.59, 1.242, 15.191], [4.992, 4.918, 16.107], [1.223, 2.499, 16.106], [2.778, 0.078, 16.108], [4.985, 6.624, 16.49], [1.216, 4.202, 16.49], [2.77, 1.781, 16.49], [3.163, 5.455, 17.407], [4.719, 3.034, 17.407], [0.949, 0.612, 17.406], [0.51, 5.46, 18.292], [2.065, 3.039, 18.292], [3.62, 0.617, 18.293], [3.881, 4.203, 19.212], [5.436, 1.782, 19.212], [2.326, 6.624, 19.212], [0.12, 0.078, 19.593], [2.334, 4.92, 19.593], [3.89, 2.499, 19.593], [4.15, 6.085, 20.512], [0.381, 3.663, 20.513], [1.936, 1.242, 20.513], [1.496, 6.09, 21.399], [3.051, 3.668, 21.398], [4.607, 1.247, 21.398], [4.999, 4.921, 22.314], [1.229, 2.499, 22.314], [2.785, 0.078, 22.315], [4.992, 6.624, 22.696], [1.222, 4.203, 22.698], [2.778, 1.784, 22.698], [3.179, 5.46, 23.612], [4.73, 3.04, 23.609], [0.965, 0.618, 23.613]]}}], "notes_on_the_results": {"notes": ["in cell 1 the two interfaces together hold much more O than the semiconductor's formula gives, as the search could add and remove atoms; a real contact with less O to draw on could have another barrier", "at electron barriers under 0.27 eV the Fermi level is inside r²SCAN's own conduction band, whose electrons may hold the barrier up", "a negative interface energy may mean that the two crystals gain by reacting, or may come from where a free chemical potential was put in its range. The barrier is that of the arrangements found, and another search could give a different one", "the search could add or remove atoms at the chemical potentials given, as if from a reservoir, and the interface energy includes what that gained; had the two crystals been their only source, with pure elements left over, the same cells would give 0.55 J/m², or less if those elements reacted in turn"]}, "run_times": ["structure search with the learned potential PET-MAD (152 atoms): 501 s on 16 vCPUs (Intel Xeon).", "r²SCAN relaxation in our DFT code (152 atoms): 166 s on 16 vCPUs (AMD EPYC).", "r²SCAN single point in our DFT code (152 atoms): 622 s on 16 vCPUs (AMD EPYC)."]}